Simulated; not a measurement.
{"formula": "K2CdSb(SH)S3", "space_group": "P-1", "property": "Mössbauer parameters", "of": {"nucleus": "121Sb"}, "method": {"name": "r²SCAN+rVV10", "program": "dft", "known_error": "In our tests its isomer shifts missed 16 measured ones by 0.5 mm/s on average, and its quadrupole couplings missed 83 measured ones of various elements, three of them Sb's, by 10% in the median."}, "notes": ["The parameters are for atoms at rest. Velocities are for the γ ray of 37.13 keV. The coupling is eQVzz, for the ground level's tabulated quadrupole moment Q of −543 mb (Stone, IAEA, INDC(NDS)-0833, 2021).", "The isomer shift is against InSb, from the density at the nucleus by a straight line that is fitted to the measured shifts of 16 sites. In our tests that line put InSb itself at +0.47 mm/s, and not at zero. How well it ranks similar crystals hasn't been tested.", "Spin–orbit coupling is left out, which can move the gradients at and beside Sb. In our tests it moved some heavy elements' by next to nothing, and Bi's in Bi₂Se₃ by over half.", "The remaining notes are on the crystal's structure and ground state.", "The gap in r²SCAN+rVV10 is typically 20 to 30% too narrow, by our tests."], "values": {"sites": {"Sb": {"isomer_shift_mm_per_s": -2.92, "quadrupole_coupling_mm_per_s": 12.21, "Vzz_1e21_V_per_m2": -27.8, "asymmetry": 0.04, "Vzz_axis": "at 55° to its shortest bond (to S)"}}}, "structure": {"cell": {"a": 7.195, "b": 7.477, "c": 8.756, "alpha": 77.16, "beta": 88.62, "gamma": 87.39}, "sites": [["K", "2i", 0.203, 0.1533, 0.0564], ["K", "2i", 0.2613, 0.8798, 0.5741], ["Cd", "2i", 0.2591, 0.6157, 0.2042], ["Sb", "2i", 0.2605, 0.3786, 0.6146], ["H", "2i", 0.3842, 0.6365, 0.8766], ["S", "2i", 0.0012, 0.1841, 0.7065], ["S", "2i", 0.2064, 0.602, 0.9217], ["S", "2i", 0.3133, 0.2923, 0.362], ["S", "2i", 0.4892, 0.1658, 0.7631]], "relaxed_in": "r²SCAN+rVV10", "starting_structure": "a calculated one from the Open Quantum Materials Database"}, "ground_state": {"method": "r²SCAN+rVV10", "program": "dft", "energy_above_hull_meV_per_atom": 0, "magnetic_order": "none"}, "notes_on_the_results": {"notes": ["By Löwdin's projections, Sb's valence shell holds 1.73 s and 2.58 p electrons, of which the p orbital along the axis of Vzz holds 1.08 electrons, and the two across it 0.75 each on average. These counts move charge from anions to cations, so they compare only between sites with like neighbours, and to about 0.03 electron. In our tests such counts followed large changes of a gradient, but not always those of about 10%. In a few test crystals an s electron was worth about −19 mm/s of shift, and a p electron +1."]}, "run_times": {"this_property": ["r²SCAN+rVV10 single point with electric field gradients (18 atoms, 90 k-points): 14 s on 16 vCPUs (AMD EPYC).", "r²SCAN+rVV10 single point (18 atoms, 90 k-points): 22 s on 16 vCPUs (AMD EPYC).", "Together these used 9.6 vCPU-minutes."]}}